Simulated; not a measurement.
{"subject": "Diffusion of one Cr adatom on bare α-quartz SiO₂(0001), closed by siloxane bridges", "series": ["Adatoms on bare α-quartz SiO₂(0001), closed by siloxane bridges, in which the adatom changes", "Cr adatoms on bare faces of compounds and semiconductors, in which the substrate changes"], "substrate": "The cell has H₁₄O₇₇Si₃₅ and one adatom, in 12.88 × 12.88 Å at 120°, and is 23.4 Å high. The slab was cut from the bulk crystal, with five planes of Si. Its lowest layers are held at the bulk's places, and their cut bonds are capped with OH. Its top was annealed with the learned potential PET-MAD-S 1.6, and r²SCAN+rVV10 then chose among several forms. Its lattice constants are r²SCAN+rVV10's. Its highest filled level lies at its back. The clean slab was relaxed in each semilocal method, also from one random shake, which found nothing lower by over 0.02 eV.", "method": {"r²SCAN+rVV10": "Plane-wave PAW in the DFT code, with a cutoff of 570 eV (the middle of a smooth one), 2 × 2 k-points centred on Γ, Gaussian smearing of 0.01 eV extrapolated to zero, and a dipole correction. Spin is collinear, with a free moment. Each site and saddle is converged to 0.03 eV/Å on DFT's own forces, and each saddle's DFT curvature along its path is negative or nearly zero, unless a doubt says otherwise. Forces had an SCF tolerance of 1e-6 eV an atom, which is looser than the default. Each energy had the default, and the program's search for lower electronic states.", "rev-vdW-DF2": "Converged in the same way in the same cell, with a cutoff of 510 eV. r²SCAN+rVV10's points didn't give its barriers, so it had a search of its own, from those paths.", "PBEsol": "Converged in the same way in the same cell, with a cutoff of 510 eV. r²SCAN+rVV10's points didn't give its barriers, so it had a search of its own, from those paths.", "HSE06+D3(BJ)": "Single points on r²SCAN+rVV10's structures, at 510 eV, with the search for lower electronic states. D3 has its published weights, under which its coefficients can jump along a path, so the barriers are HSE06's without it. Only each route's highest saddle was repeated.", "search": "The learned potential PET-OMat-S v1.0.0, corrected to this case's 432 r²SCAN+rVV10 points, proposed the structures. From 18 unlike places it found 13 sites and traced 24 paths between sites. Exchange with the surface's atoms isn't covered. Every energy here is DFT's, but which sites a saddle joins, and the stability of each point in other directions, rest on that corrected potential. Routes that stop at a minimum beneath the surface weren't sought.", "left_out": "The energies have no zero-point or thermal part, and no spin–orbit coupling. The cell is neutral, and the surface has no defects but those named."}, "known_errors": ["Against 87 measured barriers on flat faces, mostly of metals, r²SCAN+rVV10's median error is 26% (0.08 eV), more often too high than too low, which misses our mark of 20%. Between cases that share an adatom or a substrate and differ by over 0.1 eV, it has the right order in 169 of 186 pairs, with a mean error of 47% of the mean difference. The measurements have errors too, and those of different laboratories sometimes differ severalfold. Only 9 of them aren't on metals (Ge(001), Si(001), TiO2(110), graphene), and there the median error is 31% (0.09 eV), or 26% in PBEsol.", "Against 26 measured adsorption energies of metal atoms, nearly all on metals, r²SCAN+rVV10's median error is 26% (0.53 eV; always guessing the measured median gives 15%), and it binds too strongly in 21. That misses our mark of 10%.", "A harder search from other starts, begun on another potential, was made for 19 random cases of this sort (4 slower ones, on the less symmetric faces above all, had not ended, and may do worse). It changed 1 of 18 barriers by over 0.03 eV (+0.12 eV), and 3 more had a value in only one of the searches. Rearranged structures are only met by chance, and it met one over 0.1 eV below the usual search's lowest in 4 of those cases. In one its lowest site was 0.1 eV (3%) lower.", "Thicker or wider slabs of this sort weren't tried with an adatom."], "meanings": "An adsorption energy is from the clean slab and the free atom, and is negative where the atom binds. A barrier for hopping is the highest saddle on the lowest route that was found from the adatom's lowest site to a copy of it, less that site's energy. A structure counts as rearranged, and not as a site, if an atom of the slab has left its place, or if the adatom lies over 2 Å below where it would touch the slab from above (by covalent radii).", "doubts": ["Some of these results are doubtful; see the notes after them."], "energies_eV": {"adsorption energy": {"r²SCAN+rVV10": -0.169, "rev-vdW-DF2": -0.161, "PBEsol": -0.042, "HSE06+D3(BJ)": -0.323}}, "not_found": ["rev-vdW-DF2 has no barrier for hopping in the easiest direction, as it didn't converge on the starting site.", "PBEsol has no barrier for hopping in the easiest direction, as it didn't converge on the starting site.", "The barrier for hopping in the easiest direction isn't given in r²SCAN+rVV10 and HSE06, as r²SCAN+rVV10's lowest route runs below the site from which it starts, by 0.23 eV on the corrected potential (though DFT converged no well as deep), so the atom may be trapped on the way. That route's top lies 0.04 and -0.03 eV above the site.", "r²SCAN+rVV10 has no barrier for hopping in any other direction, as it didn't converge on a saddle at the top of the path.", "rev-vdW-DF2 has no barrier for hopping in any other direction, as it didn't converge on the starting site.", "PBEsol has no barrier for hopping in any other direction, as it didn't converge on the starting site."], "agreement_between_methods": ["The adsorption energy spans 0.281 eV among these 4 methods, or 162% of their mean size.", "They agree on the sign of each energy that more than one of them gives."], "sites_and_saddles_in_r²SCAN+rVV10": {"lowest site": {"nearest_neighbours_A": "1 O at 3.10, 1 O at 3.21, 1 O at 3.34, 2 O at 3.95, 1 O at 4.03", "height_over_the_clean_slab's_outermost_atom_A": 2.51, "most_displaced_atom_of_the_slab": "O, by 0.01 Å", "adatom's_Bader_charge_e": 0.08, "adatom's_Hirshfeld_moment_muB": 5.79, "cell's_moment_muB": 6.0, "highest_filled_and_lowest_empty_level_at_the_sampled_k_points_from_the_vacuum_eV": {"r²SCAN+rVV10": [-3.79, -2.56], "HSE06+D3(BJ)": [-4.33, -2.3]}, "atoms_around_the_adatom_A": "Cr 0.00 0.00 0.00; O 0.32 -1.79 -2.51; O 1.38 1.29 -2.59; O -1.79 0.67 -2.74; O -0.60 2.98 -2.51; O -2.29 -1.90 -2.59; O 2.81 -0.92 -2.74; Si 1.78 -2.08 -3.14; Si -0.95 -2.56 -3.15"}, "saddle of the hop in the easiest direction, whose barrier isn't given": {"energy_over_the_lowest_site_eV": 0.043, "nearest_neighbours_A": "1 O at 3.36, 1 O at 3.52, 1 Si at 3.78, 1 O at 3.90, 1 O at 3.99, 1 Si at 4.14", "height_over_the_clean_slab's_outermost_atom_A": 3.02, "most_displaced_atom_of_the_slab": "O, by 0.01 Å", "adatom's_Bader_charge_e": 0.06, "adatom's_Hirshfeld_moment_muB": 5.85, "cell's_moment_muB": 6.0, "highest_filled_and_lowest_empty_level_at_the_sampled_k_points_from_the_vacuum_eV": {"r²SCAN+rVV10": [-3.89, -2.34], "HSE06+D3(BJ)": [-4.51, -2.1]}, "adatom's_rough_share_of_the_motion_along_the_path": 0.95, "atoms_around_the_adatom_A": "Cr 0.00 0.00 0.00; O 0.81 0.23 -3.26; O -1.68 -0.64 -3.03; Si -0.23 -0.93 -3.66; O 0.30 -2.34 -3.10; O -0.62 2.43 -3.10; Si 0.73 1.78 -3.67"}, "other site 1": {"energy_over_the_lowest_site_eV": 0.007, "nearest_neighbours_A": "1 O at 3.23, 1 O at 3.27, 1 O at 3.55, 1 O at 3.76, 1 O at 4.01, 1 Si at 4.04, 1 Si at 4.16, 1 Si at 4.22", "height_over_the_clean_slab's_outermost_atom_A": 2.64, "most_displaced_atom_of_the_slab": "O, by 0.01 Å", "adatom's_Bader_charge_e": 0.07, "adatom's_Hirshfeld_moment_muB": 5.81, "cell's_moment_muB": 6.0, "highest_filled_and_lowest_empty_level_at_the_sampled_k_points_from_the_vacuum_eV": {"r²SCAN+rVV10": [-3.82, -2.49]}, "atoms_around_the_adatom_A": "Cr 0.00 0.00 0.00; O -1.30 0.71 -2.87; O 0.81 -1.75 -2.64; O 1.87 1.33 -2.72; O -1.81 -1.86 -2.72; O -0.11 3.02 -2.64; Si -2.34 -0.44 -3.27; Si -0.46 -2.51 -3.28"}}, "in_the_other_searches": {"rev-vdW-DF2": {"lowest site": {"nearest_neighbours_A": "1 O at 3.25, 1 O at 3.34, 1 O at 3.44, 1 O at 4.05, 1 O at 4.07, 1 O at 4.19", "size_of_the_adatom's_moment_muB": 5.79}}, "PBEsol": {"lowest site": {"nearest_neighbours_A": "1 O at 3.18, 1 O at 3.33, 1 O at 3.42, 1 O at 4.00, 1 O at 4.05, 1 O at 4.15", "size_of_the_adatom's_moment_muB": 5.79}}}, "clean_surface": {"band_edges_on_a_Γ_centred_3x3_mesh_from_the_vacuum_eV": {"r²SCAN+rVV10": [-8.75, -2.25], "HSE06+D3(BJ)": [-9.68, -1.99]}, "the_same_at_the_k_points_of_the_adatom's_runs,_which_can_miss_the_edges": {"r²SCAN+rVV10": [-8.75, -2.25], "HSE06+D3(BJ)": [-9.68, -1.99]}}, "free_atom": {"moment_muB": {"r²SCAN+rVV10": 6.0, "rev-vdW-DF2": 6.0, "PBEsol": 6.0, "HSE06+D3(BJ)": 6.0}}, "notes_on_the_results": {"doubts": ["The search in r²SCAN+rVV10 ended with a site or path that DFT hadn't converged and that might change a barrier."]}, "run_times": ["r²SCAN+rVV10 relaxation of a clean slab (126 atoms): 133 s on 16 vCPUs (AMD EPYC).", "search for sites and paths on the learned potential PET-OMat-S v1.0.0 (127 atoms): 219 s on 16 vCPUs (AMD EPYC).", "r²SCAN+rVV10 single points that steer the search in the DFT code, 39 runs (127 atoms): 180 to 966 s each on 16 vCPUs (AMD EPYC, AMD EPYC 9755, Intel Xeon, Intel Xeon 6975P-C, Intel Xeon Platinum 8488C).", "search for sites and paths on the learned potential PET-OMat-S v1.0.0, corrected to the DFT points so far, 38 runs (127 atoms): 295 to 4,495 s each on 16 vCPUs (AMD EPYC, Intel Xeon).", "r²SCAN+rVV10 points that settle a minimum, and its search for lower states, in the DFT code, 4 runs (127 atoms): 454 to 1,171 s each on 16 vCPUs (Intel Xeon, Intel Xeon 6975P-C).", "r²SCAN+rVV10 points that settle a saddle, and its search for lower states, in the DFT code, 37 runs (127 atoms): 261 to 7,312 s each on 16 vCPUs (AMD EPYC, Intel Xeon, Intel Xeon Platinum 8488C).", "r²SCAN+rVV10 single point of a clean slab, with the search for lower states, in the DFT code (126 atoms): 94 s on 16 vCPUs (AMD EPYC).", "r²SCAN+rVV10 states of a free atom in the DFT code (1 atoms): 37 s on 8 vCPUs (AMD EPYC).", "r²SCAN+rVV10 single point of a clean slab, for its band edges, in the DFT code (126 atoms): 9 s on one H200.", "r²SCAN+rVV10 single points for the adatom's vibrations in the DFT code, 2 runs (127 atoms): 745 to 772 s each on 16 vCPUs (Intel Xeon).", "rev-vdW-DF2 relaxation of a clean slab, 2 runs (126 atoms): 51 to 111 s each on 16 vCPUs (AMD EPYC).", "rev-vdW-DF2 single point of a clean slab, with the search for lower states, in the DFT code (126 atoms): 117 s on 16 vCPUs (AMD EPYC).", "rev-vdW-DF2 states of a free atom in the DFT code (1 atoms): 26 s on 8 vCPUs (AMD EPYC).", "rev-vdW-DF2 points that settle a minimum, and its search for lower states, in the DFT code, 8 runs (127 atoms): 274 to 944 s each on 16 vCPUs (AMD EPYC, AMD EPYC 9755, Intel Xeon, Intel Xeon 6975P-C).", "rev-vdW-DF2 points that settle a saddle, and its search for lower states, in the DFT code, 21 runs (127 atoms): 247 to 3,544 s each on 16 vCPUs (AMD EPYC 9755, Intel Xeon, Intel Xeon 6975P-C).", "rev-vdW-DF2 single points that steer the search in the DFT code, 25 runs (127 atoms): 113 to 331 s each on 16 vCPUs (AMD EPYC 9755, Intel Xeon 6975P-C, Intel Xeon Platinum 8488C).", "rev-vdW-DF2 single points that steer the search in the DFT code, 8 runs (127 atoms): 13 to 20 s each on one H100.", "rev-vdW-DF2 points that settle a minimum, and its search for lower states, in the DFT code, 5 runs (127 atoms): 50 to 103 s each on one H100.", "rev-vdW-DF2 points that settle a saddle, and its search for lower states, in the DFT code, 16 runs (127 atoms): 44 to 216 s each on one H100.", "PBEsol relaxation of a clean slab, 2 runs (126 atoms): 35 to 86 s each on 16 vCPUs (AMD EPYC).", "PBEsol single point of a clean slab, with the search for lower states, in the DFT code (126 atoms): 106 s on 16 vCPUs (AMD EPYC).", "PBEsol states of a free atom in the DFT code (1 atoms): 13 s on 8 vCPUs (AMD EPYC).", "PBEsol points that settle a minimum, and its search for lower states, in the DFT code, 8 runs (127 atoms): 275 to 971 s each on 16 vCPUs (AMD EPYC 9755, Intel Xeon, Intel Xeon 6975P-C, Intel Xeon Platinum 8488C).", "PBEsol points that settle a saddle, and its search for lower states, in the DFT code, 27 runs (127 atoms): 180 to 3,282 s each on 16 vCPUs (AMD EPYC, AMD EPYC 9755, Intel Xeon 6975P-C, Intel Xeon Platinum 8375C, Intel Xeon Platinum 8488C).", "PBEsol single points that steer the search in the DFT code, 28 runs (127 atoms): 111 to 354 s each on 16 vCPUs (AMD EPYC 9755, Intel Xeon 6975P-C).", "PBEsol single points that steer the search in the DFT code, 8 runs (127 atoms): 12 to 27 s each on one H100.", "PBEsol points that settle a minimum, and its search for lower states, in the DFT code, 6 runs (127 atoms): 47 to 90 s each on one H100.", "PBEsol points that settle a saddle, and its search for lower states, in the DFT code, 25 runs (127 atoms): 45 to 193 s each on one H100.", "HSE06+D3(BJ) single point of a clean slab, with the search for lower states, in the DFT code (126 atoms): 33 s on one H200.", "HSE06+D3(BJ) states of a free atom in the DFT code (1 atoms): 27 s on 8 vCPUs (AMD EPYC).", "HSE06+D3(BJ) single point of a clean slab, for its band edges, in the DFT code (126 atoms): 13 s on one H100.", "HSE06+D3(BJ) single points, with the search for lower states, in the DFT code (127 atoms): 71 s on one H100."]}